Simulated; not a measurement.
{"formula": "FrTl4Cl5", "space_group": "Immm", "property": "effective masses", "method": {"name": "r²SCAN+rVV10 without spin–orbit coupling or phonons, as the bare bands' conductivity masses, averaged over each edge's carriers at 300 K", "program": "The DFT code and BoltzTraP2 26.3.1", "known_error": "Without spin–orbit coupling, masses in compounds of Tl, Pb, Bi, Po or At can be far off, and in our tests on two lead chalcogenides were about four times the measured ones or more."}, "notes": ["A carrier's mass is the harmonic mean over directions.", "The distance to the next band is the least at one k-point, among the states within 0.1 eV of the edge.", "Spin–orbit coupling on its heavy atoms can change the masses markedly.", "Coordinates of k are in the reciprocal axes of the conventional cell.", "The remaining notes are on the crystal's structure and ground state.", "Nearly all the compounds of Fr from which the hull is built are copies of like elements' compounds, so a missing competing phase is likelier than usual.", "Without spin–orbit coupling, the gap in r²SCAN+rVV10 of a halide of Tl or Pb is typically about 10% too narrow.", "With spin–orbit coupling a gap in r²SCAN+rVV10 is usually too narrow, so it needn't be nearer the real one than the gap without."], "values": {"electron_mass_mₑ": 0.5, "electron_masses_by_direction_mₑ": {"along b": 0.45, "along a": 0.47, "along c": 0.61}, "electron_density_of_states_mass_mₑ": 0.76, "effective_density_of_conduction_states_at_300_K_per_cm3": 1.7e+19, "conduction_bottom_at": "near k = (0, 0.42, 1)", "distance_to_the_next_conduction_band_eV": 0.17, "hole_mass_mₑ": 0.91, "hole_masses_by_direction_mₑ": {"along a": 0.65, "along b": 0.67, "along c": 3.9}, "hole_density_of_states_mass_mₑ": 1.4, "effective_density_of_valence_states_at_300_K_per_cm3": 4.2e+19, "valence_top_at": "zone-boundary point k = (0.5, 0.5, 0.5)", "distance_to_the_next_valence_band_eV": 0.22}, "structure": {"cell": {"a": 4.566, "b": 6.54, "c": 23.036}, "sites": [["Fr", "2a", 0, 0, 0], ["Tl", "4i", 0, 0, 0.207], ["Tl", "4i", 0, 0, 0.3984], ["Cl", "2d", 0.5, 0, 0.5], ["Cl", "4j", 0.5, 0, 0.1146], ["Cl", "4j", 0.5, 0, 0.3061]], "relaxed_in": "r²SCAN+rVV10", "starting_structure": "a guess, made by putting other elements into another crystal's structure, with its cell estimated from like compounds, by learned potentials and a fit to DFT's volumes"}, "ground_state": {"method": "r²SCAN+rVV10", "program": "dft", "energy_above_hull_meV_per_atom": 52, "magnetic_order": "none"}, "run_times": {"this_property": ["r²SCAN+rVV10 single point with band energies, 2 runs (10 atoms, 25 k-points): 27 s (bands at 1 k-point) and 41 s (bands at 40 k-points) on 4 vCPUs (Intel Xeon).", "r²SCAN+rVV10 single point with band energies, 5 runs (10 atoms, 25 k-points): from 8 s (bands at 80 k-points) to 51 s (bands at 320 k-points) on 16 vCPUs, summing to 2.5 min.", "BoltzTraP2, band interpolation and Boltzmann transport (10 atoms, 4 bands, 478 irreducible k-points): 9 s on 4 vCPUs (Intel Xeon).", "Together these used 46 vCPU-minutes."]}}